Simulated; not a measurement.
{"formula": "Nb3Fe4B7", "space_group": "Cmcm", "property": "Bader charges", "method": {"name": "r²SCAN, with Bader's analysis of the density", "program": "our DFT code", "known_error": "In our tests on over 100 crystals, our DFT code's and VASP's mean charges of an element differed by 0.01 e in the median, and by about 0.3 e at most, in perchlorates, where our DFT code's match a calculation with all the electrons."}, "notes": ["Sites are numbered by element in the order of the structure's list, and are given only where an element's atoms differ by 0.05 e or more.", "A Bader charge is not an oxidation state: in a salt it's usually smaller, and in an alloy it also counts how the atoms share the space.", "Our own script averages the atoms' charges, and gives any maximum of the density on a bond between two like atoms of a non-metal or metalloid to those atoms.", "Electrons between the atoms, as in an electride, count as an atom's unless the density has a maximum there.", "The remaining notes are on the crystal's structure and ground state.", "r²SCAN puts the magnetic metals Cr, Fe and Co too low in energy beside many of their compounds, so one that has been made can seem unstable, most of all where that element is among its competing phases.", "r²SCAN can give a metal moments that are too large, or that the real one lacks, and can choose the wrong order."], "structure": {"cell": {"a": 3.162, "b": 18.496, "c": 9.015}, "sites": [["Nb", "4c", 0, 0.1955, 0.25], ["Nb", "8f", 0, 0.0801, 0.5526], ["Fe", "4c", 0, 0.041, 0.25], ["Fe", "4c", 0, 0.3465, 0.25], ["Fe", "8f", 0, 0.2995, 0.5021], ["B", "4c", 0, 0.4571, 0.25], ["B", "8f", 0, 0.2107, 0.6525], ["B", "8f", 0, 0.3926, 0.6499], ["B", "8f", 0, 0.4848, 0.5931]], "relaxed_in": "r²SCAN", "starting_structure": "a guess, made by putting other elements into another crystal's structure, and relaxing or resizing it with learned potentials"}, "values": {"mean_charges_e": {"Nb": 1.48, "Fe": 0.18, "B": -0.73}, "charges_of_unlike_sites_e": {"Fe1": 0.37, "Fe2": 0.03, "Fe3": 0.15, "B1": -0.69, "B2": -0.79, "B3": -0.78, "B4": -0.66}, "mean_basin_volumes_Å3": {"Nb": 11.6, "Fe": 9.9, "B": 8.2}}, "ground_state": {"method": "r²SCAN", "program": "our DFT code", "energy_above_hull_meV_per_atom": 28, "magnetic_order": "ferromagnetic"}, "run_times": {"this_property": ["Our DFT code, r²SCAN single point with Bader charges (28 atoms, 400 k-points, spin-polarised): 1.9 min on 16 vCPUs (AMD EPYC)."]}}